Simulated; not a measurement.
{"material": "amorphous SiO₂/largely crystalline HfO₂ with an oxide layer of 50% La and 50% Mo", "family": "dipole layers between amorphous silica and largely crystalline hafnia", "design": {"dopant": "La", "codopant": "Mo", "share": 50}, "added_cations_1e14_per_cm2": {"La": 3.63, "Mo": 3.63}, "method": "Learned potentials made this structure. NEP89 quenched the two films, and PET-MAD relaxed them, and then, with every mass set to 25 u, melted the middle of the stack at 5000 K, held it at 3200 K for 4.5 ps, cooled it to 1400 K in 9 ps and then to 100 K, and relaxed it. r²SCAN at 500 eV (PAW, Γ point, dipole correction) then relaxed it for up to 12 steps, towards 0.12 eV/Å. Atoms tagged 0 stayed where the potentials put them, and those tagged 2 moved as one body. The undoped stacks' and crystalline oxides' values were calculated beforehand in the DFT code, with the same PAW files. A threshold shift is the vacuum step of a blank, which is the same stack with a layer of HfO₂, less this stack's.", "check_against_measurements": "This method missed its check: for six elements, differences between mean shifts were 0.32 V off, where 0.25 was allowed and predicting no change gives 0.44. That supports a large change's direction, and not its size. The other quantities are unchecked. No measured shift was compared for Mo.", "limits": "There is no silicon channel, gate metal or fixed charge, and the layer was put at the interface by hand. The potentials have no explicit long-range electrostatics. PET-MAD's energies favour large dipoles more than r²SCAN's do, so it probably exaggerates differences between layers. The slab's free faces can set its gap. The melt's height is fixed by an assumed volume for each oxide, which the added thickness mostly repeats.", "note": "This is one small glass. Its step scatters from glass to glass by 0.6 to 1.2 V, depending on the layer, so only the mean of many is a prediction. A state's shares are as the DFT code divides it among the atoms, and another division would give other shares.", "zero_of_the_shifts": "The blank only adds HfO₂ to HfO₂, which should shift nothing, yet its vacuum step lies 0.26 ± 0.05 V from that of the stack with no layer, for an unknown cause. So the zero of these shifts is unsure by about that much, and those from the blank were mostly more negative than the measured ones.", "threshold_shift_of_all_cells_V": {"mean": -0.446, "standard_error": 0.066, "cells": 127, "mean_from_the_stack_with_no_layer": -0.179}, "r2SCAN": {"vacuum_step_hafnia_less_silica_eV": -1.517, "slab_gap_eV": 2.268, "highest_filled_state_shares": {"O": 0.95, "Si": 0.0, "Hf": 0.04, "La": 0.0, "Mo": 0.01}, "lowest_empty_state_shares": {"O": 0.38, "Si": 0.0, "Hf": 0.05, "La": 0.0, "Mo": 0.56}, "threshold_shift_V": -0.106, "largest_force_left_eV_per_angstrom": 0.786, "dopants": {"La": {"effective_coordination_number": 5.17, "oxygen_bond_angstrom": 2.436, "share_of_its_oxygens_on_Si": 0.22, "share_of_its_oxygens_on_Hf": 0.56}, "Mo": {"effective_coordination_number": 4.21, "oxygen_bond_angstrom": 1.797, "share_of_its_oxygens_on_Si": 0.06, "share_of_its_oxygens_on_Hf": 0.65}}, "Si_O_Si_bridges": 45, "oxygens_on_one_Si": 6, "O_O_bonds": 0}, "structure_from_the_learned_potentials": {"cell_angstrom": [10.5, 10.5, 30.0], "elements": "O Si O Si O O O Si Si Si Si O O O O O O O Si O O O O O O O O Si Si O O O Si Si Si Si O O O O O Si O Si Si O O Si O O O Si Si Si O O Si O O O O O O O O O O Si Si O O Si O O O O Hf O Hf O Hf O O O O O O O Hf O O O O Hf O Hf Hf Hf Hf Hf O O O O O O O O Hf Hf O O O O O O O O Hf Hf O O Hf O Hf O O Hf O Hf O Hf O O Hf O Hf O Hf Hf O Hf O O O La O O O La O O O O O Mo Mo O La O O O O O O La O Mo Mo O", "tags": "11100011011101111000110011011101001011001111000111100000000100000100000112211211111112122112122122112222121111211122211212222222211211212212112211111111111111111111111111", "positions_angstrom": [[5.002, 9.803, 15.643], [3.322, 2.13, 11.986], [6.88, 2.648, 10.01], [8.991, 2.382, 6.344], [5.299, 9.043, 7.243], [9.316, 6.219, 5.258], [3.406, 1.342, 13.382], [9.655, 1.435, 11.2], [4.609, 7.704, 7.826], [2.108, 4.809, 11.337], [6.181, 2.899, 11.458], [1.792, 9.744, 9.571], [9.418, 9.768, 7.605], [10.277, 2.829, 10.645], [7.166, 5.673, 9.956], [2.918, 6.252, 11.364], [4.332, 5.222, 9.506], [3.86, 3.095, 8.131], [1.38, 1.75, 6.703], [6.755, 5.609, 5.25], [2.741, 3.643, 12.257], [4.334, 7.785, 9.416], [10.026, 8.776, 5.257], [5.055, 3.831, 5.991], [6.077, 4.438, 11.951], [8.663, 0.884, 10.019], [8.08, 2.36, 7.698], [4.266, 6.545, 10.449], [9.873, 4.393, 10.954], [6.884, 4.68, 17.027], [10.437, 7.407, 7.456], [6.733, 2.185, 12.801], [5.292, 5.45, 5.924], [2.692, 6.386, 6.275], [2.529, 0.666, 9.339], [8.342, 5.941, 8.884], [5.456, 6.832, 11.461], [7.581, 6.562, 12.747], [0.071, 2.704, 6.616], [8.96, 0.892, 5.639], [2.011, 4.264, 9.799], [7.851, 1.344, 13.668], [9.658, 5.297, 9.617], [0.746, 9.396, 10.721], [9.948, 10.167, 6.107], [8.339, 5.241, 7.443], [8.464, 3.611, 5.425], [7.554, 1.54, 9.018], [9.16, 1.658, 12.725], [1.418, 8.545, 11.961], [4.726, 2.297, 11.234], [4.161, 2.634, 6.609], [5.199, 0.071, 7.758], [8.218, 5.172, 5.824], [0.951, 0.298, 6.105], [2.693, 2.35, 5.937], [10.4, 7.28, 5.825], [2.547, 5.174, 7.368], [3.906, 0.121, 8.736], [10.161, 8.5, 9.962], [8.208, 7.57, 8.724], [5.4, 6.366, 7.291], [3.919, 6.022, 5.241], [6.625, 0.3, 8.466], [1.715, 1.569, 8.266], [2.514, 1.383, 10.786], [4.995, 1.237, 6.632], [9.597, 8.398, 8.455], [3.162, 4.442, 8.696], [3.12, 7.67, 7.169], [1.366, 6.71, 5.423], [6.779, 5.869, 11.527], [4.658, 8.066, 19.334], [1.74, 9.73, 24.755], [1.741, 6.232, 24.759], [5.368, 0.477, 18.748], [9.286, 0.758, 20.514], [1.738, 2.73, 24.756], [5.234, 9.243, 17.614], [2.817, 5.943, 20.227], [1.691, 10.036, 18.803], [5.389, 6.201, 21.082], [5.848, 5.485, 14.61], [6.957, 8.028, 18.506], [8.113, 2.053, 19.58], [4.145, 4.482, 22.746], [4.838, 2.116, 16.196], [9.395, 4.488, 22.745], [2.891, 7.981, 24.331], [2.835, 1.635, 19.085], [1.553, 8.03, 19.558], [9.398, 7.98, 22.746], [0.6, 5.091, 11.804], [2.887, 0.98, 24.328], [6.666, 0.983, 22.942], [6.547, 8.057, 20.43], [0.305, 9.73, 23.226], [5.556, 6.232, 23.23], [1.009, 5.996, 19.122], [3.304, 7.923, 20.693], [9.392, 0.987, 22.743], [1.42, 4.482, 22.941], [9.431, 9.734, 24.694], [9.429, 2.734, 24.696], [8.164, 9.482, 20.511], [9.433, 6.232, 24.701], [2.47, 3.253, 20.953], [7.318, 10.069, 17.072], [8.61, 8.524, 17.485], [4.257, 4.486, 20.565], [6.67, 4.483, 22.94], [10.439, 2.578, 21.145], [5.477, 9.727, 21.176], [9.71, 6.971, 18.694], [4.141, 0.982, 22.746], [6.992, 6.232, 24.759], [4.182, 9.733, 24.703], [4.139, 8.416, 13.104], [3.63, 0.696, 15.28], [8.137, 0.982, 24.327], [0.188, 9.783, 21.133], [4.182, 6.229, 24.699], [8.141, 7.981, 24.33], [1.425, 7.981, 22.94], [2.888, 4.48, 24.33], [6.989, 2.734, 24.757], [6.672, 7.98, 22.942], [5.552, 2.733, 23.229], [6.991, 9.73, 24.756], [4.424, 0.891, 20.469], [0.182, 0.211, 11.408], [5.553, 9.731, 23.23], [10.134, 9.532, 18.444], [2.892, 9.961, 20.504], [0.302, 2.732, 23.226], [0.407, 1.27, 19.159], [8.139, 4.482, 24.329], [1.416, 0.981, 22.939], [9.751, 8.052, 20.493], [0.304, 6.233, 23.23], [5.262, 2.69, 21.141], [3.402, 2.929, 17.39], [4.147, 7.987, 22.748], [4.179, 2.731, 24.698], [1.969, 3.873, 15.578], [6.747, 8.338, 14.322], [7.966, 2.202, 15.052], [8.042, 6.783, 20.775], [1.972, 4.045, 18.45], [8.498, 4.542, 20.567], [0.176, 6.278, 21.078], [1.304, 6.251, 17.03], [8.412, 7.716, 15.741], [5.442, 7.351, 16.538], [2.326, 1.437, 16.509], [5.537, 5.583, 16.331], [1.302, 5.446, 15.466], [2.194, 9.476, 14.572], [6.983, 1.796, 17.395], [3.158, 9.539, 17.605], [8.613, 4.351, 11.913], [4.716, 3.697, 18.82], [10.391, 4.241, 19.357], [2.186, 6.598, 14.243], [10.159, 5.226, 14.972], [8.018, 4.49, 14.054], [7.531, 10.299, 13.744], [2.487, 8.232, 13.419], [1.242, 2.851, 19.738], [3.937, 4.922, 16.641]]}, "structure_after_r2SCAN": {"cell_angstrom": [10.5, 10.5, 30.0], "elements": "O Si O Si O O O Si Si Si Si O O O O O O O Si O O O O O O O O Si Si O O O Si Si Si Si O O O O O Si O Si Si O O Si O O O Si Si Si O O Si O O O O O O O O O O Si Si O O Si O O O O Hf O Hf O Hf O O O O O O O Hf O O O O Hf O Hf Hf Hf Hf Hf O O O O O O O O Hf Hf O O O O O O O O Hf Hf O O Hf O Hf O O Hf O Hf O Hf O O Hf O Hf O Hf Hf O Hf O O O La O O O La O O O O O Mo Mo O La O O O O O O La O Mo Mo O", "tags": "11100011011101111000110011011101001011001111000111100000000100000100000112211211111112122112122122112222121111211122211212222222211211212212112211111111111111111111111111", "positions_angstrom": [[4.836, 9.519, 15.24], [3.19, 2.028, 12.057], [6.696, 2.588, 9.966], [8.991, 2.382, 6.344], [5.299, 9.043, 7.243], [9.316, 6.219, 5.258], [3.012, 1.137, 13.378], [9.669, 1.484, 11.214], [4.609, 7.704, 7.826], [2.102, 4.761, 11.345], [6.098, 2.812, 11.466], [1.78, 9.736, 9.551], [9.418, 9.768, 7.605], [10.238, 2.899, 10.66], [7.149, 5.596, 9.89], [2.962, 6.207, 11.364], [4.348, 5.202, 9.486], [3.86, 3.095, 8.131], [1.38, 1.75, 6.703], [6.755, 5.609, 5.25], [2.688, 3.59, 12.295], [4.351, 7.764, 9.426], [10.026, 8.776, 5.257], [5.055, 3.831, 5.991], [5.966, 4.365, 11.864], [8.632, 0.962, 10.057], [8.08, 2.36, 7.698], [4.34, 6.505, 10.445], [9.825, 4.454, 10.979], [6.54, 4.433, 16.59], [10.437, 7.407, 7.456], [6.841, 2.152, 12.71], [5.292, 5.45, 5.924], [2.692, 6.386, 6.275], [2.522, 0.658, 9.325], [8.342, 5.941, 8.884], [5.557, 6.756, 11.429], [7.571, 6.534, 12.717], [0.071, 2.704, 6.616], [8.96, 0.892, 5.639], [2.025, 4.247, 9.806], [7.941, 1.396, 13.634], [9.675, 5.362, 9.634], [0.713, 9.404, 10.688], [9.948, 10.167, 6.107], [8.339, 5.241, 7.443], [8.464, 3.611, 5.425], [7.52, 1.556, 9.019], [9.293, 1.728, 12.77], [1.342, 8.424, 11.821], [4.679, 2.101, 11.488], [4.161, 2.634, 6.609], [5.199, 0.071, 7.758], [8.218, 5.172, 5.824], [0.951, 0.298, 6.105], [2.693, 2.35, 5.937], [10.4, 7.28, 5.825], [2.547, 5.174, 7.368], [3.906, 0.121, 8.736], [10.095, 8.541, 9.962], [8.208, 7.57, 8.724], [5.4, 6.366, 7.291], [3.919, 6.022, 5.241], [6.625, 0.3, 8.466], [1.715, 1.569, 8.266], [2.467, 1.418, 10.738], [4.995, 1.237, 6.632], [9.597, 8.398, 8.455], [3.162, 4.442, 8.696], [3.12, 7.67, 7.169], [1.366, 6.71, 5.423], [6.869, 5.69, 11.495], [4.315, 7.915, 18.942], [1.279, 9.574, 24.397], [1.28, 6.076, 24.402], [5.089, 0.26, 18.424], [8.901, 0.641, 20.224], [1.277, 2.574, 24.398], [5.071, 9.039, 17.239], [2.418, 5.88, 19.928], [1.373, 10.035, 18.037], [5.021, 6.001, 20.707], [5.604, 5.514, 14.33], [6.688, 7.878, 18.144], [7.723, 1.914, 19.237], [3.684, 4.327, 22.388], [4.366, 1.758, 16.037], [8.933, 4.332, 22.387], [2.43, 7.825, 23.973], [2.531, 1.62, 18.775], [1.244, 7.954, 19.032], [8.937, 7.824, 22.388], [0.597, 5.104, 11.8], [2.426, 0.825, 23.97], [6.205, 0.827, 22.584], [6.135, 7.873, 20.035], [-0.156, 9.574, 22.868], [5.094, 6.076, 22.872], [0.69, 5.925, 18.792], [2.892, 7.928, 20.246], [8.93, 0.831, 22.385], [0.959, 4.327, 22.583], [8.97, 9.578, 24.336], [8.968, 2.579, 24.338], [7.788, 9.347, 20.04], [8.972, 6.076, 24.344], [1.974, 3.142, 20.664], [7.043, 9.853, 16.665], [8.397, 8.338, 17.04], [3.834, 4.392, 20.162], [6.209, 4.328, 22.582], [9.948, 2.482, 20.793], [5.005, 9.506, 20.826], [9.377, 6.966, 18.362], [3.68, 0.826, 22.388], [6.531, 6.076, 24.401], [3.721, 9.577, 24.346], [4.05, 8.428, 12.812], [3.229, 0.235, 15.222], [7.676, 0.827, 23.97], [-0.284, 9.588, 20.775], [3.721, 6.074, 24.341], [7.68, 7.825, 23.972], [0.964, 7.826, 22.582], [2.426, 4.324, 23.972], [6.528, 2.578, 24.399], [6.211, 7.825, 22.584], [5.09, 2.577, 22.872], [6.53, 9.575, 24.398], [4.053, 0.729, 20.061], [0.185, 0.235, 11.375], [5.092, 9.575, 22.873], [10.097, 9.434, 17.324], [2.483, 9.903, 19.948], [-0.159, 2.577, 22.869], [0.049, 1.089, 18.894], [7.678, 4.327, 23.971], [0.955, 0.826, 22.581], [9.277, 7.841, 20.245], [-0.157, 6.077, 22.872], [4.79, 2.573, 20.74], [2.939, 2.74, 17.036], [3.686, 7.832, 22.391], [3.718, 2.576, 24.34], [1.352, 3.525, 15.568], [6.581, 8.401, 13.9], [7.912, 2.252, 15.023], [7.62, 6.591, 20.427], [1.604, 3.931, 18.185], [8.074, 4.303, 20.199], [-0.2, 6.14, 20.73], [1.236, 6.146, 16.745], [8.013, 7.298, 15.43], [4.897, 7.001, 16.459], [1.81, 1.039, 16.422], [5.121, 5.333, 15.98], [1.357, 5.234, 15.249], [1.975, 8.998, 14.393], [6.671, 1.642, 17.051], [3.016, 9.431, 17.013], [8.484, 4.473, 11.86], [4.295, 3.77, 18.346], [9.986, 4.134, 18.974], [2.408, 6.214, 13.977], [10.308, 5.47, 14.517], [8.018, 4.817, 14.241], [7.646, 10.329, 13.693], [2.465, 7.891, 13.159], [0.823, 2.741, 19.416], [3.487, 4.57, 15.941]]}, "run_times": ["melt and quench of 2 cells with the learned potential PET-MAD, 64 runs (170 atoms): 2,538 to 6,444 s each on 4 vCPUs (AMD EPYC, Intel Xeon).", "r²SCAN relaxation, 128 runs (170 atoms): 143 to 1,009 s each on 16 vCPUs (AMD EPYC, Intel Xeon).", "HSE06 single point, 4 runs (170 atoms): 505 to 1,265 s each on 16 vCPUs (AMD EPYC, Intel Xeon)."]}